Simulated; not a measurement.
{"formula": "LiRa2AmO6", "space_group": "Fm-3m", "property": "relaxed structure and formation energy", "method": {"name": "r²SCAN", "program": "dft", "known_error": "On compounds of Pa to Cm in our tests, with or without rVV10, it missed over 50 measured formation enthalpies by 0.07 to 0.08 eV per atom and 147 volumes by 2.2% on average."}, "notes": ["DFT took every step of the relaxation. No distortion of lower symmetry was looked for, except any that an order of spins or orbitals brings, so the crystal may be unstable against one.", "The values with spin–orbit coupling rest on a further run, with no atom moved and the spins started along c. All the others leave it out. With Pa to Cm we haven't tested the coupling's effect on the formation energy against measurement, and it can differ much between functionals and between programs.", "The hull is built from a list of measured and predicted phases of these elements, in the same method. Most of those were relaxed by a learned potential and then loosely by DFT, which in a few left the potential's cell as it was.", "In our tests the cohesive energies of Th to Cm missed by up to 1 eV per atom.", "The density takes Am's mass number as 243.", "Our list of phases has no other structure of this formula, so none was compared.", "Nearly all the compounds of Am and Ra from which the hull is built are copies of like elements' compounds, so a missing competing phase is likelier than usual.", "A partly filled 5f shell has several states in r²SCAN, and a calculation can end in one that is up to 0.1 eV per atom above the lowest, with another gap and another ranking of the magnetic orders. In our tests against measurement, r²SCAN bound trivalent americium too weakly, by about 0.8 eV for each Am atom, and tetravalent by 0.4. So it can make americium divalent where it really isn't.", "The moments on americium are the spins alone, without the orbital moment, which opposes the spin and is usually as large or larger. The real moments on americium, and their order, may be quite different, or they may vanish.", "Radium and americium have no stable isotopes, so this crystal is radioactive.", "Its gap is called direct or indirect in the zone of the magnetic cell, which is twice as large as the crystal's primitive cell and folds its bands. r²SCAN puts the filled 5f levels of americium too high and the empty ones too low, so the real gap may be much wider than r²SCAN's, as it was by 1.5 to 2 eV in our tests of three dioxides.", "r²SCAN can choose the wrong magnetic order, or give one to a crystal that really has none."], "caution": "Some of these results are doubtful; see the notes after them.", "structure": {"cell": {"a": 8.498}, "sites": [["Li", "4a", 0, 0, 0], ["Ra", "8c", 0.25, 0.25, 0.25], ["Am", "4b", 0.5, 0.5, 0.5], ["O", "24e", 0.2636, 0, 0]], "relaxed_in": "r²SCAN", "before_relaxation": {"source": "a guess, made by putting other elements into another crystal's structure, with its cell estimated from like compounds, by learned potentials and a fit to DFT's volumes", "space_group": "Fm-3m", "cell": {"a": 8.496}, "sites": [["Li", "4a", 0, 0, 0], ["Ra", "8c", 0.25, 0.25, 0.25], ["Am", "4b", 0.5, 0.5, 0.5], ["O", "24e", 0.2561, 0, 0]]}}, "values": {"formation_energy_eV_per_atom": -2.451, "energy_above_hull_meV_per_atom": 8, "cohesive_energy_eV_per_atom": 4.84, "band_gap_eV": 0.5, "gap_is_direct": false, "least_direct_gap_eV": 0.53, "density_g_per_cm3": 8.64, "volume_Å3_per_atom": 15.34, "magnetic_order": "antiferromagnetic", "kind_of_order_is_decided_in_this_method": true, "net_moment_μB_per_formula_unit": 0.0, "formation_energy_with_spin_orbit_eV_per_atom": -2.571, "band_gap_with_spin_orbit_eV": 1.36, "dimensions_of_bonding": 3, "is_polar": false, "nearest_neighbours_Å": {"Am–O": 2.01, "Li–O": 2.24, "Ra–O": 3.01}, "neighbours": {"Li": "6 O at 2.24 Å [LiO₆ octahedron]", "Ra": "12 O at 3.01 Å [RaO₁₂ cuboctahedron]", "Am": "6 O at 2.01 Å [AmO₆ octahedron]", "O": "1 Am at 2.01 Å, 1 Li at 2.24 Å and 4 Ra at 3.01 Å"}, "shortest_distances_of_other_pairs_Å": {"Li–Ra": 3.68, "Ra–Am": 3.68}, "lowest_mixture_of_other_formulas": [{"formula": "Li2Ra5Am3O15", "space_group": "I4/m", "share_of_atoms": 0.75, "formation_energy_eV_per_atom": -2.589, "structure_is_by_analogy": true}, {"formula": "RaO2", "space_group": "I4/mmm", "share_of_atoms": 0.15, "formation_energy_eV_per_atom": -1.966, "structure_is_by_analogy": true}, {"formula": "Li4AmO5", "space_group": "I4/m", "share_of_atoms": 0.1, "formation_energy_eV_per_atom": -2.227, "structure_is_by_analogy": true}], "energy_above_that_mixture_meV_per_atom": 8}, "notes_on_the_results": {"notes": ["Through its 6 O, Li shares faces with 8 Ra, and corners with 6 Am. Through its 12 O, Ra shares faces with 4 Li, 6 Ra and 4 Am, and corners with 12 Ra. Through its 6 O, Am shares faces with 8 Ra, and corners with 6 Li.", "The formation energy is relative to bcc Li, bcc Ra, distorted double hcp Am (antiferromagnetic in r²SCAN, unlike the real metal) and O₂ molecules.", "In its magnetic order, a distortion strains the crystal by up to 0.3%, which is averaged out in the structure that is given.", "Spin–orbit coupling takes its largest spin moment from 2.35 to 0.24 μB."]}, "run_times": {"relaxation_and_ground_state": ["r²SCAN single point, 15 runs: from 6 s (10 atoms, 5×5×5 k-mesh, light settings) to 70 s (20 atoms, 64 k-points, spin-polarised, light settings) on 4 vCPUs (Intel Xeon), summing to 7.9 min.", "r²SCAN single point, 4 runs (20 atoms, spin-polarised): from 29 s (196 k-points) to 1.8 min (64 k-points, light settings) on 16 vCPUs (Intel Xeon), summing to 3.6 min.", "r²SCAN relaxation, 3 runs (spin-polarised): from 27 s (10 atoms, 6×6×6 k-mesh, 5 steps) to 61 s (20 atoms, 64 k-points, 5 steps) on 16 vCPUs (Intel Xeon), summing to 2.2 min.", "r²SCAN relaxation (10 atoms, 6×6×6 k-mesh, 5 steps): 27 s on 4 vCPUs (Intel Xeon).", "r²SCAN single point with band energies, 2 runs (20 atoms, 196 k-points, spin-polarised): 28 s (bands at 20 k-points) and 31 s (bands at 49 k-points) on 16 vCPUs (Intel Xeon).", "r²SCAN single point with band energies (20 atoms, 49 k-points, bands at 8 k-points, spin-polarised): 55 s on 4 vCPUs (Intel Xeon).", "r²SCAN+SOC single point with band energies, 4 runs (20 atoms, 49 k-points): from 20 min (bands at 8 k-points) to 30 min (with a search for the band edges over many further k-points) on 16 vCPUs (Intel Xeon), summing to 98 min.", "Together these used 29 vCPU-hours."]}}